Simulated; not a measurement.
{"formula": "CoPd", "space_group": "P4/mmm", "property": "electric field gradients and quadrupole couplings", "method": {"name": "r²SCAN", "program": "our DFT code", "known_error": "In our tests on 74 crystals, none a known magnet or with a U, 83 quadrupole couplings lay typically 10% from the measured ones, but small ones can be far off, and in four salts with nearly degenerate d orbitals Fe's Mössbauer splittings were mostly 1.6 to 3 times too large."}, "notes": ["The gradients are for atoms at rest. Vzz is the tensor's principal value of largest size. A coupling is the size of eQVzz/h, for the isotope's tabulated quadrupole moment Q (Stone, IAEA, INDC(NDS)-0833, 2021).", "The gradient at Pd is what is left of large parts that cancel. In our repeats of gradients over 0.3 × 10²¹ V/m² that passed our other checks, our DFT code's and VASP's sizes differed by over a quarter at 3 of 36 sites of Pd and 12 of 55 of Pt.", "The gradients are those of the magnetic state, whose order, uneven filling of the orbitals or slight distortion can give a site a gradient or an asymmetry that the structure's symmetry forbids. Where it makes a site's atoms differ, the largest is given. An NQR line leaves out the hyperfine field of that order, which would split it.", "The remaining notes are on the crystal's structure and ground state.", "r²SCAN puts the magnetic metals Cr, Fe and Co too low in energy beside many of their compounds, so one that has been made can seem unstable, most of all where that element is among its competing phases.", "r²SCAN can give a metal moments that are too large, or that the real one lacks, and can choose the wrong order."], "caution": "Some of these results are doubtful; see the notes after them.", "structure": {"cell": {"a": 2.64, "c": 3.765}, "sites": [["Co", "1a", 0, 0, 0], ["Pd", "1d", 0.5, 0.5, 0.5]], "relaxed_in": "r²SCAN", "starting_structure": "a calculated one from the Alexandria database"}, "values": {"sites": {"Co": {"Vzz_1e21_V_per_m2": -5.0, "asymmetry": 0.0, "Vzz_axis": "along c", "isotope": "59Co", "quadrupole_coupling_size_MHz": 50.8, "highest_NQR_line_MHz": 10.9}, "Pd": {"Vzz_1e21_V_per_m2": 1.88, "asymmetry": 0.0, "isotope": "105Pd", "quadrupole_coupling_size_MHz": 30.0, "highest_NQR_line_MHz": 9.0}}}, "ground_state": {"method": "r²SCAN", "program": "our DFT code", "energy_above_hull_meV_per_atom": 78, "magnetic_order": "ferromagnetic"}, "notes_on_the_results": {"notes": ["By Löwdin's projections, Co's d orbitals hold 7.64 electrons, and dxy + dx²−y² − (dxz + dyz)/2 − dz² is −0.14, with z along the axis of Vzz. These counts move charge from anions to cations, so they compare only between sites with like neighbours, and to about 0.03 electron. A positive imbalance makes Vzz more positive, but uneven p orbitals, which aren't counted, often outweigh it.", "At Pd, a coarser mesh of k-points may change the gradient by up to a quarter, or by 0.04 × 10²¹ V/m² where it is small."]}, "run_times": {"this_property": ["Our DFT code, r²SCAN single point with electric field gradients (2 atoms, 37,044 k-points, spin-polarised): 28 s on 16 vCPUs (AMD EPYC).", "Our DFT code, r²SCAN single point with electric field gradients (2 atoms, 14,520 k-points, spin-polarised): 41 s on 4 vCPUs (AMD EPYC).", "Our DFT code, r²SCAN single point (2 atoms, 7,776 k-points, spin-polarised): 27 s on 4 vCPUs (AMD EPYC).", "Together these used 12 vCPU-minutes."]}}